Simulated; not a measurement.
{"formula": "Ag2CuMnF8", "space_group": "I-4m2", "property": "lattice thermal conductivity", "of": {"temperature_K": 300}, "method": {"name": "harmonic phonons by finite displacements in r²SCAN+U", "program": "Our DFT code for the forces and phonopy 4.13 for the interpolation, with our own scripts for the force constants and sums", "known_error": "In our tests of r²SCAN, 11 of 136 crystals with a measured structure had an imaginary mode, and in 7 crystals whose lowest mode was at 20i to 73i cm⁻¹, VASP's lay within 9 cm⁻¹ of it."}, "notes": ["The electrons are smeared by 0.15 eV, which weakens any anomaly that comes from the Fermi surface.", "The k-points can move a metal's low modes far: in our tests a denser mesh raised one by half in one metal, and made a large imaginary one real in another.", "Wavevectors q are in the reciprocal axes of the conventional cell.", "The remaining notes are on the crystal's structure and ground state.", "r²SCAN+U can choose the wrong magnetic order, or give one to a crystal that really has none."], "caution": "Some of these results are doubtful; see the notes after them.", "values": {"conductivity_W_per_m_K": null}, "structure": {"cell": {"a": 6.148, "c": 8.45}, "sites": [["Ag", "2a", 0, 0, 0], ["Ag", "2c", 0, 0.5, 0.25], ["Cu", "2b", 0, 0, 0.5], ["Mn", "2d", 0, 0.5, 0.75], ["F", "8i", 0.2052, 0, 0.223], ["F", "8i", 0.2912, 0, 0.5243]], "relaxed_in": "r²SCAN+U (U = 1.7 eV on Mn)", "starting_structure": "a calculated one from the Alexandria database"}, "ground_state": {"method": "r²SCAN+U", "program": "our DFT code", "energy_above_hull_meV_per_atom": 129, "magnetic_order": "ferromagnetic", "kind_of_order_is_decided_in_this_method": false}, "notes_on_the_results": {"notes": ["No conductivity was calculated, since the Boltzmann equation needs every phonon to be real.", "The imaginary modes weren't calculated again with more k-points, although too few can make one where the bands are steep.", "There are imaginary modes at 4 of the 4 wavevectors that were calculated. The lowest calculated mode is 101i cm⁻¹ at the zone-boundary point q = (0, 0, 1). It has 100% of its kinetic energy on F, and moves the atoms mostly perpendicular to c. F moves furthest. So the crystal, as calculated, would distort at 0 K, unless zero-point motion prevents it. Heat can make such a structure stable, which harmonic phonons can't show.", "r²SCAN can invent an imaginary mode in a magnetic metal: in our test it gave a stable ferromagnet (hcp Co) a large one, in two programs. But 11% of the modes in its spectrum are imaginary, against 1% in that test.", "The remaining notes are on the crystal's structure and ground state.", "The magnetic order is undecided, since the lowest states are too close to rank with confidence.", "The Mn ions lie on a symmetry axis and, by a rough count from the net moment, may have their d level partly filled. Uniform strains that split it led to no clearly lower state, but no run started from a Jahn–Teller distortion that alternates from ion to ion. So r²SCAN+U could have missed a gap that needs such a distortion, or an order of the orbitals or charges.", "The crystal comes out as a metal with its U, which suits insulators: a U favours moments, and an order of charges or orbitals that would open a gap can be missed."]}, "run_times": {"this_property": ["Our DFT code, r²SCAN+U single point, 56 runs (spin-polarised): from 26 s (12 atoms, 8×8×8 k-mesh) to 5.0 min (24 atoms, 256 k-points) on 16 vCPUs, summing to 2.3 h.", "phonopy, phonon spectrum and thermal properties from given force constants (12 atoms): 4 s on 4 vCPUs (Intel Xeon).", "phonopy, phonon density of states from given force constants (12 atoms): 3 s on 4 vCPUs (Intel Xeon).", "Together these used 37 vCPU-hours."]}}